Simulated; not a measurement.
{"formula": "BN", "crystal": "cubic BN", "space_group": "F-43m", "property": "how much a point defect lowers the lattice thermal conductivity", "of": {"defect": "Ta on B's site", "site": "4a (0, 0, 0)", "charge": 0, "unpaired_electrons": 2, "guest's_distance_from_that_site_in_r²SCAN_Å": 0.01, "masses_amu": {"Ta": 180.9, "B": 10.8}, "1e20_per_cm3_as_percent_of_the_atoms": 0.059}, "series": ["Defects on B's site in cubic BN, at a charge of 0, as scatterers of heat", "Ta on B's site in cubic BN, at each charge, as a scatterer of heat", "Ta on B's site in different crystals, at a charge of 0, as a scatterer of heat"], "method": {"programs": "VASP 6.6.1 for the forces, phono3py 4.13 for three-phonon scattering and the Boltzmann equation, FourPhonon 1.3 for four-phonon scattering, and our own scripts for the sum over the three lowest branches, isotope scattering (by Tamura's formula), relaxations, force constants and T-matrix", "steps": ["The defect's spin and starting structure were taken from a separate search of ours in VASP, among several structures. By that search's energies in r²SCAN, set against HSE06's band edges, this is its stable charge for Fermi levels from 4.06 to 5.79 eV above the valence-band top, in a gap of 5.79 eV.", "It was relaxed in r²SCAN in supercells of 64 and 216 sites, and from r²SCAN's structure in HSE06 and in PBEsol in 64, each at that method's own lattice constants, with its spin held. Since one k-point can distort a defect in the small supercell, r²SCAN relaxed it there with 4 symmetric ones, and the force that one alone then leaves was taken out of the other two methods' relaxations. Its distances and stretching constants are given for the large supercell in r²SCAN, and for the small one in the other two. ", "In each of those, force constants were calculated for the guest and its first neighbours, and for any far-moved or spin-bearing atoms and their neighbours, by moves of ±0.02 Å, with symmetry used for equivalent atoms. HSE06 and PBEsol take the change from the small supercell to the large one from r²SCAN. Further out, to about 7 Å, the change in the force constants comes from the defect's strain and the pure crystal's third-order constants.", "Each phonon's rate of scattering is the T-matrix's, which holds to all orders for one defect in an endless crystal (after Mingo and others, 2010). It's averaged over the defect's orientations, multiplied by the concentration, and added to the phonon's other rates. A rate that is given for a frequency is a weighted mean over the phonons within about 12% of it, each scaled to it as the fourth power (or within about 20% and as the square, for the pure crystal's). So near a sharp resonance it can be far from the rate at that very frequency. Mass and bonds interfere, so their separate parts don't add up to the whole. A resonance here is a frequency at which one scattering channel's phase shift rises through an odd multiple of π/2, where that channel scatters as strongly as it can. It may be sharp or very broad, and is counted only if the shift goes on by at least 0.1π before it falls back. The shifts are found with the crystal's spectrum smoothed over about 0.2% of its highest frequency, so a resonance that needs a sharper feature of that spectrum, such as a flat band's edge, isn't counted. In 200 tests on coarser grids of frequencies and wavevectors, 96% gave the same result within 3%. In the others the lowest resonance moved by up to 60%, or was found on only one grid.", "The pure crystal was relaxed in each method, at 0 K and with no thermal expansion. HSE06's was relaxed in r²SCAN with the hybrid's change in the forces and stress added, as found in a supercell of 64 atoms.", "Its harmonic force constants come from moving each atom by ±0.02 Å, in r²SCAN in a supercell of 216 atoms. HSE06's and PBEsol's are those, plus the method's own difference from r²SCAN in 64 atoms. Each supercell has one k-point, away from Γ, and a cutoff of 420 eV. The dipoles' long-range part has VASP's Born charges in PBEsol, and the electronic permittivity in r²SCAN from our DFT code. It's multiplied by 0.97 in HSE06 and 0.83 in PBEsol, as fitted to their distant force constants.", "Its third- and fourth-order constants were fitted to the forces in small, randomly shaken supercells, in r²SCAN and in PBEsol. HSE06 has no fit of its own. It takes r²SCAN's, with the third order multiplied by 1.06, the ratio of the two methods' cubic forces in one shaken supercell.", "The conductivity is the lattice's alone, with three-phonon, four-phonon and natural isotope scattering, and is a mean over directions unless one is named. Relaxation times were summed over a mesh of 29,791 wavevectors, except in the three lowest branches, which our own script summed over 6,000 distinct ones that crowd towards Γ. There the three- and four-phonon rates are interpolated, with the three-phonon ones near Γ calculated on meshes two and four times as fine. For longer waves than were calculated, both are taken to fall as the square of the frequency. What the full solution of the Boltzmann equation adds to the relaxation times' result was taken from a mesh of 9,261 wavevectors, and the tunnelling between branches was added."], "known_error": "This method missed our pass mark against measurements at 300 K. For 11 impurities that give few free carriers, r²SCAN's added thermal resistivity is typically off by a factor of 1.6, either way, where the mark was 1.5. The worst three are off by 2.5 to 3, and the conductivity itself typically by 22%. Of 21 pairs of their samples that differ clearly, 15 are in the right order. A twelfth impurity gave no result. The change in the force constants is cut off beyond the nearest atoms, in every method alike. Against r²SCAN's own forces for a frozen sound wave, on ten dopants, that put the bonds' part of the scattering off by about 10% in the middle of the acoustic band, and by a typical factor of 1.5 (2.7 at worst) at the lowest frequencies tested, either way. Against published calculations of 12 defects, r²SCAN's added resistivity is within 40% for nine. For three shallow dopants it's about two to four times smaller than theirs, which we haven't explained."}, "results": {"r²SCAN": {"mean_conductivity_at_300_K_W_per_m_K": {"pure": 788, "1e17 per cm³": 782, "1e18 per cm³": 755, "1e19 per cm³": 616, "1e20 per cm³": 271, "1e21 per cm³": 57.1}, "defects_per_cm3_that_lower_it_by": {"a tenth": 3.2e+18, "half": 4.6e+19}, "with_1e20_defects_per_cm3": {"fall_at_300_K_percent": 66, "added_thermal_resistivity_at_300_K_m_K_per_kW": 2.4, "conductivity_at_300_K_with_part_of_the_scattering_W_per_m_K": {"the change of mass alone": 314, "the change of the bonds alone": 286}, "other_conductivities_W_per_m_K": {"at 200 K": {"pure": 1530, "with_defects": 288}, "at 400 K": {"pure": 588, "with_defects": 260}, "at 600 K": {"pure": 414, "with_defects": 229}, "with boundaries that limit free paths to 20 nm, at 300 K": {"pure": 67.5, "with_defects": 54.7}, "with boundaries that limit free paths to 100 nm, at 300 K": {"pure": 216, "with_defects": 130}, "with boundaries that limit free paths to 1000 nm, at 300 K": {"pure": 535, "with_defects": 216}}, "below_which_half_of_the_heat_is_carried_by_relaxation_times_at_300_K": {"frequency_THz": {"pure": 11}, "free_path_nm": {"pure": 270}}, "mean_scattering_rates_of_phonons_at_300_K_per_ns": {"3 THz": {"by_the_defects": 1600, "by_their_mass_alone": 9.0, "by_their_bonds_alone": 1.2, "in_the_pure_crystal": 5.4}, "4 THz": {"by_the_defects": 38, "by_their_mass_alone": 76, "by_their_bonds_alone": 4.9, "in_the_pure_crystal": 9.0}, "6 THz": {"by_the_defects": 27, "by_their_mass_alone": 590, "by_their_bonds_alone": 78, "in_the_pure_crystal": 19}, "8 THz": {"by_the_defects": 42, "by_their_mass_alone": 110, "by_their_bonds_alone": 620, "in_the_pure_crystal": 27}, "12 THz": {"by_the_defects": 100, "by_their_mass_alone": 55, "by_their_bonds_alone": 150, "in_the_pure_crystal": 39}, "16 THz": {"by_the_defects": 130, "by_their_mass_alone": 54, "by_their_bonds_alone": 140, "in_the_pure_crystal": 69}}}, "lowest_resonance": {"frequency_THz": 2.9}, "the_guest's_neighbours": [{"to": "4 N", "distance_Å": 1.92, "stretching_constant_eV_per_Å2": 26.4}], "B's_neighbours_in_the_pure_crystal": [{"to": "4 N", "distance_Å": 1.56, "stretching_constant_eV_per_Å2": 9.3}], "principal_stiffnesses_against_moving_that_atom_alone_eV_per_Å2": {"Ta": [35.9, 35.9, 35.9], "B in the pure crystal": [33.1, 33.1, 33.1]}}, "HSE06": {"mean_conductivity_at_300_K_W_per_m_K": {"pure": 879, "1e17 per cm³": 871, "1e18 per cm³": 842, "1e19 per cm³": 689, "1e20 per cm³": 301, "1e21 per cm³": 62.2}, "defects_per_cm3_that_lower_it_by": {"a tenth": 3.3e+18, "half": 4.6e+19}, "with_1e20_defects_per_cm3": {"fall_at_300_K_percent": 66, "added_thermal_resistivity_at_300_K_m_K_per_kW": 2.2, "conductivity_at_300_K_with_part_of_the_scattering_W_per_m_K": {"the change of mass alone": 331, "the change of the bonds alone": 300}, "other_conductivities_W_per_m_K": {"at 200 K": {"pure": 1720, "with_defects": 316}, "at 400 K": {"pure": 651, "with_defects": 287}, "at 600 K": {"pure": 460, "with_defects": 254}, "with boundaries that limit free paths to 20 nm, at 300 K": {"pure": 69.4, "with_defects": 56.5}, "with boundaries that limit free paths to 100 nm, at 300 K": {"pure": 226, "with_defects": 137}, "with boundaries that limit free paths to 1000 nm, at 300 K": {"pure": 579, "with_defects": 236}}, "below_which_half_of_the_heat_is_carried_by_relaxation_times_at_300_K": {"frequency_THz": {"pure": 11}, "free_path_nm": {"pure": 310}}, "mean_scattering_rates_of_phonons_at_300_K_per_ns": {"3 THz": {"by_the_defects": 61, "by_their_mass_alone": 8.3, "by_their_bonds_alone": 2.1, "in_the_pure_crystal": 4.7}, "4 THz": {"by_the_defects": 19, "by_their_mass_alone": 66, "by_their_bonds_alone": 10, "in_the_pure_crystal": 8.4}, "6 THz": {"by_the_defects": 22, "by_their_mass_alone": 710, "by_their_bonds_alone": 470, "in_the_pure_crystal": 16}, "8 THz": {"by_the_defects": 38, "by_their_mass_alone": 120, "by_their_bonds_alone": 260, "in_the_pure_crystal": 23}, "12 THz": {"by_the_defects": 100, "by_their_mass_alone": 57, "by_their_bonds_alone": 130, "in_the_pure_crystal": 35}, "16 THz": {"by_the_defects": 130, "by_their_mass_alone": 55, "by_their_bonds_alone": 140, "in_the_pure_crystal": 65}}}, "lowest_resonance": {"frequency_THz": 2.5}, "the_guest's_neighbours": [{"to": "4 N", "distance_Å": 1.9, "stretching_constant_eV_per_Å2": 27.8}], "B's_neighbours_in_the_pure_crystal": [{"to": "4 N", "distance_Å": 1.56, "stretching_constant_eV_per_Å2": 10.5}], "principal_stiffnesses_against_moving_that_atom_alone_eV_per_Å2": {"Ta": [34.9, 34.9, 34.9], "B in the pure crystal": [34.8, 34.8, 34.8]}}, "PBEsol": {"mean_conductivity_at_300_K_W_per_m_K": {"pure": 844, "1e17 per cm³": 838, "1e18 per cm³": 817, "1e19 per cm³": 678, "1e20 per cm³": 301, "1e21 per cm³": 57.3}, "defects_per_cm3_that_lower_it_by": {"a tenth": 4.1e+18, "half": 5.1e+19}, "with_1e20_defects_per_cm3": {"fall_at_300_K_percent": 64, "added_thermal_resistivity_at_300_K_m_K_per_kW": 2.1, "conductivity_at_300_K_with_part_of_the_scattering_W_per_m_K": {"the change of mass alone": 324, "the change of the bonds alone": 265}, "other_conductivities_W_per_m_K": {"at 200 K": {"pure": 1640, "with_defects": 312}, "at 400 K": {"pure": 626, "with_defects": 282}, "at 600 K": {"pure": 436, "with_defects": 243}, "with boundaries that limit free paths to 20 nm, at 300 K": {"pure": 69.5, "with_defects": 56.1}, "with boundaries that limit free paths to 100 nm, at 300 K": {"pure": 225, "with_defects": 135}, "with boundaries that limit free paths to 1000 nm, at 300 K": {"pure": 566, "with_defects": 236}}, "below_which_half_of_the_heat_is_carried_by_relaxation_times_at_300_K": {"frequency_THz": {"pure": 11}, "free_path_nm": {"pure": 290}}, "mean_scattering_rates_of_phonons_at_300_K_per_ns": {"3 THz": {"by_the_defects": 5.1, "by_their_mass_alone": 9.6, "by_their_bonds_alone": 570, "in_the_pure_crystal": 5.2}, "4 THz": {"by_the_defects": 7.7, "by_their_mass_alone": 85, "by_their_bonds_alone": 300, "in_the_pure_crystal": 9.2}, "6 THz": {"by_the_defects": 19, "by_their_mass_alone": 520, "by_their_bonds_alone": 58, "in_the_pure_crystal": 17}, "8 THz": {"by_the_defects": 42, "by_their_mass_alone": 110, "by_their_bonds_alone": 62, "in_the_pure_crystal": 23}, "12 THz": {"by_the_defects": 120, "by_their_mass_alone": 54, "by_their_bonds_alone": 130, "in_the_pure_crystal": 37}, "16 THz": {"by_the_defects": 130, "by_their_mass_alone": 58, "by_their_bonds_alone": 140, "in_the_pure_crystal": 69}}}, "lowest_resonance": {"frequency_THz": 1.3}, "the_guest's_neighbours": [{"to": "4 N", "distance_Å": 1.9, "stretching_constant_eV_per_Å2": 25.7}], "B's_neighbours_in_the_pure_crystal": [{"to": "4 N", "distance_Å": 1.56, "stretching_constant_eV_per_Å2": 10.0}], "principal_stiffnesses_against_moving_that_atom_alone_eV_per_Å2": {"Ta": [29.5, 29.5, 29.5], "B in the pure crystal": [33.0, 33.0, 33.0]}}}, "agreement": "At 300 K, 1e20 of these defects per cm³ lower the mean conductivity by 66% in r²SCAN, 66% in HSE06 and 64% in PBEsol. So the methods agree closely on the added resistivity, whose largest value is 1.13 times the smallest. Beside that of the B that it replaces, the guest's mean stiffness is 9% higher in r²SCAN, the same in HSE06 and 11% lower in PBEsol, so they disagree on that change's sign. In every method the changes of mass and of the bonds scatter about equally. The lowest resonance is at 2.9 THz in r²SCAN, 2.5 THz in HSE06 and 1.3 THz in PBEsol.", "structure": {"host": {"cell_in_Å": {"r²SCAN": {"a": 3.613}, "HSE06": {"a": 3.597}, "PBEsol": {"a": 3.607}}, "sites_in_r²SCAN": [["B", "4a", 0.0, 0.0, 0.0], ["N", "4c", 0.25, 0.25, 0.25]], "starting_structure": "a measured one from the Crystallography Open Database"}, "the_guest's_place_in_r²SCAN_as_fractions_of_the_cell": [0.999, 0.999, 0.001], "nearby_atoms_in_r²SCAN_in_Å_from_the_guest_with_x_along_a_and_y_in_the_plane_of_a_and_b": [["Ta", 0.0, 0.0, 0.0], ["N", 1.11, 1.11, 1.1], ["N", -1.11, -1.11, 1.11], ["N", -1.1, 1.11, -1.11], ["N", 1.11, -1.1, -1.11], ["B", -1.86, -1.86, 0.03], ["B", -1.86, 0.04, -1.87], ["B", 1.87, 0.04, 1.86], ["B", -0.03, -1.86, 1.86], ["B", 1.87, -1.86, -0.04], ["B", 0.04, -1.86, -1.87], ["B", -1.86, 1.87, -0.04], ["B", -1.86, -0.03, 1.86], ["B", 0.04, 1.87, 1.86], ["B", 1.87, 1.87, 0.03], ["B", -0.03, 1.87, -1.87], ["B", 1.87, -0.03, -1.87]]}, "notes": {"on all the methods": ["These values are for this defect alone, spread at random, with no clusters or precipitates. The higher concentrations may be far more than the crystal can dissolve.", "Scattering by the defect's spin, or by its hopping between equivalent distortions, is left out.", "Spin–orbit coupling is left out.", "In r²SCAN, the added resistivity at 1e20 per cm³ changes by 1.3% without the finest mesh of wavevectors, by relaxation times.", "The pure crystal's own force constants and scattering rates were calculated once beforehand, in 86 core-hours, which the runs below leave out."], "on PBEsol": ["One distortion of the atoms around the defect is nearly unstable, with 3.4% of its stiffness in the pure crystal. Small errors in the force constants then matter much, so these values are rough.", "Force constants that should be equal differ from their mean by up to 1.08 eV/Å², or 3.1% of a host atom's stiffness, so they are rough.", "Left free, it lost some of the symmetry of r²SCAN's structure in the small supercell, but gained only 11 meV by that. The single k-point lacks that symmetry too and is the likely cause, so it was relaxed again with the symmetry held, and that is the structure used."]}, "run_times": ["r²SCAN relaxation in VASP, 2 runs (64 to 216 atoms): 481 to 923 s each on 32 vCPUs (AMD EPYC, Intel Xeon).", "r²SCAN relaxation in VASP (64 atoms): 50 s on 16 vCPUs (Intel Xeon).", "r²SCAN force constants in VASP (64 atoms): 997 s on 16 vCPUs (AMD EPYC).", "the change in the force constants, and the supercell's stability, 4 runs: 2 s each on 4 vCPUs (AMD EPYC, Intel Xeon).", "r²SCAN force constants in VASP, 3 runs (216 atoms): 1,364 to 2,087 s each on 32 vCPUs (AMD EPYC, Intel Xeon).", "the change in the force constants, matched between the supercells, 3 runs: 1 to 2 s each on 4 vCPUs (Intel Xeon).", "the T-matrix, and the Boltzmann equation in phono3py, 3 runs: 285 to 360 s each on 16 vCPUs (AMD EPYC, Intel Xeon).", "the scattering's phase shifts, for any resonances, 3 runs: 71 to 110 s each on 16 vCPUs (AMD EPYC, Intel Xeon).", "HSE06 relaxation in VASP (64 atoms): 277 s on 16 vCPUs (AMD EPYC).", "HSE06 single point, with the orbitals' phases, in VASP (64 atoms): 171 s on 16 vCPUs (Intel Xeon).", "HSE06 force constants in VASP (64 atoms): 2,674 s on 16 vCPUs (AMD EPYC).", "PBEsol relaxation in VASP, 2 runs (64 atoms): 70 to 110 s each on 16 vCPUs (AMD EPYC, Intel Xeon).", "PBEsol force constants in VASP (64 atoms): 277 s on 16 vCPUs (AMD EPYC)."]}